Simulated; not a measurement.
{"formula": "CrFe14Co", "space_group": "Cmmm", "property": "orbital make-up of the electronic states", "method": {"name": "r²SCAN, with Löwdin's projections of the states", "program": "our DFT code", "known_error": "In our tests on 61 crystals, our DFT code and VASP agreed within 0.05 eV on a centre and 1 point on a share nine times in ten, but another choice of orbitals often changes a share by 10 to 60% of itself, and typically moves a centre by 0.1 eV, or by 0.3 for an early metal's d and 0.7 for a metal's p."}, "notes": ["Our DFT code projects the states on free atoms' orbitals, made orthogonal by Löwdin's method, and our own script averages over energy, so counts and shares are approximate.", "A shell's centre is the mean energy of the middle 80% of its filled states, over all its element's atoms, and its marks are the means around their 10% and 90% points. Its count includes its share of the bonds, so a formally empty shell has one too.", "Energies are from the Fermi level, and states are counted down to −12 eV, or −17 for Cr 3d. A shell may have gaps between its marks, so its centre is a mean and needn't be a level. Weight in a distant band can pull a mark far out, and the centre too.", "Densities of states are of both spins, and are converged to about 5%, except beside narrow peaks and in dips. Those at the Fermi level are averaged over about 0.1 eV, so beside a steep edge they take in its tail.", "The rest of the states lies in shells that aren't named, such as most elements' outer s, or in no orbital, as between the atoms. Most metals' empty p shells aren't projected on, so their neighbours' counts and shares take in part of that weight.", "The remaining notes are on the crystal's structure and ground state.", "r²SCAN puts the magnetic metals Cr, Fe and Co too low in energy beside many of their compounds, so one that has been made can seem unstable, most of all where that element is among its competing phases.", "r²SCAN can give a metal moments that are too large, or that the real one lacks, and can choose the wrong order."], "structure": {"cell": {"a": 5.713, "b": 8.104, "c": 8.067}, "sites": [["Cr", "2a", 0, 0, 0], ["Fe", "2c", 0.5, 0, 0.5], ["Fe", "2d", 0, 0, 0.5], ["Fe", "4e", 0.25, 0.25, 0], ["Fe", "4f", 0.25, 0.25, 0.5], ["Fe", "8n", 0, 0.2487, 0.25], ["Fe", "8o", 0.2552, 0, 0.2508], ["Co", "2b", 0.5, 0, 0]], "relaxed_in": "r²SCAN", "starting_structure": "a calculated one from the Alexandria database"}, "values": {"filled_shells": {"Cr 3d": {"electrons_per_atom": 5.0, "centre_eV": -3.31, "lower_mark_eV": -4.7, "upper_mark_eV": -1.5}, "Fe 3d": {"electrons_per_atom": 6.8, "centre_eV": -2.48, "lower_mark_eV": -4.6, "upper_mark_eV": -0.8}, "Co 3d": {"electrons_per_atom": 7.8, "centre_eV": -2.7, "lower_mark_eV": -4.7, "upper_mark_eV": -1.3}}, "states_at_the_fermi_level_per_eV_per_atom": 0.5, "mean_states_per_eV_per_atom_in_ranges_from_the_fermi_level": {"−1.5 to 0 eV": 1.24, "−0.3 to 0 eV": 0.59, "0 to 0.3 eV": 0.45, "0 to 1.5 eV": 0.7}, "shares_at_the_fermi_level_percent": {"Fe 3d": 75, "Cr 3d": 6, "Co 3d": 2, "the rest": 17}, "states_at_the_fermi_level_per_eV_per_atom_of_its_element": {"Cr 3d": 0.48, "Fe 3d": 0.43, "Co 3d": 0.16}}, "ground_state": {"method": "r²SCAN", "program": "our DFT code", "energy_above_hull_meV_per_atom": 20, "magnetic_order": "ferrimagnetic"}, "notes_on_the_results": {"notes": ["Within 1.5 eV of the Fermi level the density of states, per eV and atom and averaged over about 0.1 eV, is highest (1.80) at the lower end of that range. Within 1.5 eV of the Fermi level it is lowest (0.44) at +0.15 eV."]}, "run_times": {"this_property": ["Our DFT code, r²SCAN single point with density of states (16 atoms, 320 k-points, 1,568-point k-mesh for the density of states, spin-polarised): 84 s on 16 vCPUs (AMD EPYC)."]}}